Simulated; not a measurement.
{"formula": "AuSn4", "space_group": "Ccce", "property": "surface energy and work function", "of": {"face": "(0 0 1)", "termination": "2 Sn, with Au at 1.08 Å beneath it as cut"}, "method": {"name": "r²SCAN on a slab", "program": "dft", "known_error": "In our r²SCAN tests, work functions were 0.2 eV too low on average and up to 0.7 (37 faces of 16 crystals), and five elements' mean surface energies within 21% of measurement; compounds' are untested."}, "notes": ["The surface stress is rough: in our test on one face of a metal, it went from 0.8 to 1.9 N/m with the mesh and the thickness.", "The cut breaks 25.7 Sn–Sn (3.46 to 3.48 Å) and 10.3 Au–Sn (2.89 Å) bonds per nm², for the two new faces together.", "The slab is bare and stoichiometric. A learned potential (PET-OMat) chose its cut and starting positions, from which r²SCAN relaxed it. A reconstruction may have been missed, and no other thickness was tried.", "The values leave out spin–orbit coupling.", "The remaining notes are on the crystal's structure and ground state.", "r²SCAN puts grey tin, the reference for Sn, about 0.1 eV per atom too far below white tin, the metal (against the real difference in Mehl et al., arXiv:2010.07168). So a metal's formation energy can be about 0.1 eV too high for each Sn atom, as our fit to measured intermetallics also finds, with a wide scatter. That changes its energy above the hull only where elemental Sn is a competing phase."], "values": {"surface_energy_J_per_m2": 0.47, "work_function_eV": 4.26, "tensile_surface_stress_averaged_over_directions_N_per_m": 0.1, "outer_atoms_move_out_from_slab_middle_A": {"Sn": -0.16}}, "structure": {"origin_choice": 2, "cell": {"a": 6.574, "b": 11.859, "c": 6.538}, "sites": [["Au", "4a", 0, 0.25, 0.25], ["Sn", "16i", 0.1649, 0.1194, 0.5851]], "relaxed_in": "r²SCAN", "starting_structure": "a measured one from the Crystallography Open Database", "slab": {"atoms": 20, "thickness_A": 13.1, "surface_cell": {"a": 6.57, "b": 6.78, "gamma": 61.0}}}, "ground_state": {"method": "r²SCAN", "program": "dft", "energy_above_hull_meV_per_atom": 80, "magnetic_order": "none"}, "notes_on_the_results": {"notes": ["The remaining notes are on the crystal's structure and ground state.", "The crystal's relaxation began in space group Aea2 with 10 atoms in the primitive cell, and ended within 0.03 Å of the higher symmetry of space group Ccce."]}, "run_times": {"this_property": ["The learned potential PET-OMat, first guess at the structure, which DFT may not use (10 atoms): 9 s on 4 vCPUs (Intel Xeon).", "The learned potential PET-OMat, screening and relaxations of candidate slabs, 3 runs (at most 112 atoms): from 63 s (1 face) to 6.1 min (14 faces) on 16 vCPUs, summing to 8.2 min.", "r²SCAN relaxation in a fixed cell, 3 runs (36 k-points, cell with vacuum): from 2.1 min (20 atoms, 4 steps) to 5.5 min (30 atoms, 11 steps) on 16 vCPUs (AMD EPYC), summing to 11 min.", "r²SCAN single point, 6 runs: from 16 s (10 atoms, 864 k-points) to 57 s (30 atoms, 72 k-points, cell with vacuum) on 16 vCPUs (AMD EPYC), summing to 3.5 min.", "Together these used 6.0 vCPU-hours.", "These runs were for 3 cuts of its faces together."]}}